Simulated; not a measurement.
{"formula": "Cu3AsS1.5Se2.5", "space_group": "I-42m", "property": "random alloy", "of": {"alloy": "Cu3As(S1-xSex)4", "x": 0.625}, "method": {"name": "r²SCAN on a special quasirandom cell of 96 atoms, at 0 K and without the entropy of mixing; the gap is HSE06's without spin–orbit coupling, self-consistent on one k-point, plus what a dense mesh adds in the end members, and with degenerate band edges averaged", "program": "The DFT code, and icet 4.0 for the arrangement", "known_error": "In our tests on 80 compounds of Cu or Ag, HSE06 missed the measured gap by 0.35 eV on average, and was usually too narrow; in 15 alloys, mostly of tetrahedral semiconductors, its bowing was 0.2 eV off on average."}, "notes": ["The distances are means over each shared site's 4 nearest atoms.", "Coordinates of k are in the reciprocal axes of the conventional cell."], "values": {"band_gap_eV": 0.13, "band_gap_with_spin_orbit_eV": 0.07, "gap_type": "indirect", "valence_top_at": "Γ", "conduction_bottom_at": "zone-boundary point k = (0.5, 0.5, 0)", "least_direct_gap_eV": 0.24, "gaps_to_the_conduction_edge_at_other_points_eV": {"zone-boundary point k = (0.5, 0.5, 0.5)": 0.48}, "bowing_at_this_x_eV": 0.35, "bowing_with_spin_orbit_eV": 0.49, "end_members_gaps_in_this_structure_eV": {"Cu3AsS4": 0.73, "Cu3AsSe4": -0.1}, "mixing_energy_meV_per_atom": 6.1, "interaction_parameter_eV_per_shared_site": 0.052, "formation_energy_eV_per_atom": -0.222, "density_g_per_cm3": 5.27, "volume_Å3_per_atom": 20.13, "volume_above_vegards_law_percent": 0.0, "mean_nearest_neighbour_distances_Å": {"Cu–S": 2.27, "Cu–Se": 2.4, "As–S": 2.31, "As–Se": 2.43}}, "structure": {"cell": {"a": 5.448, "c": 10.848}, "sites": [["Cu", "2a", 0, 0, 0], ["Cu", "4d", 0, 0.5, 0.25], ["As", "2b", 0, 0, 0.5], [{"S": 0.375, "Se": 0.625}, "8i", 0.2484, 0.2484, 0.1279]], "relaxed_in": "r²SCAN", "starting_structure": "one between the relaxed Cu3AsS4 and Cu3AsSe4, both begun in the structure of Cu3AsS4, which is a calculated one from the Materials Cloud three-dimensional crystals database, as copied in the data set Massive Atomic Diversity"}, "ground_state": {"method": "r²SCAN", "program": "dft", "energy_above_hull_meV_per_atom": 21}, "notes_on_the_results": {"notes": ["The gap with spin–orbit coupling is HSE06's, less the 0.06 eV that the coupling takes from r²SCAN's gap in this cell.", "Cu3AsSe4's gap counts as negative, since its bands are inverted.", "Among measured and predicted phases the hull is of Cu9As4S12 (R3), CuSe (P-3m1), Cu3AsSe4 (I-42m) and As2Se3 (P2_1/c), and lies 15 meV per atom below the end members in this structure, from which the mixing energy is taken.", "The mixing energy takes the end members on the cell's own k-points, and would be 6.3 meV per atom with them on their usual meshes. In our tests on small cells of metals, the k-points left errors of up to 4 meV per atom in the mixing energy.", "The structure is the supercell's average, in Cu3AsS4's symmetry, and the atoms lie up to 0.22 Å from its sites. A learned potential took the relaxation's first steps, and DFT finished it.", "The formation energy is relative to fcc Cu, black As (not its usual form), trigonal Se and orthorhombic S₈."]}, "run_times": {"this_property": ["r²SCAN single point, 6 runs (8 atoms): from 9 s (245 k-points, light settings) to 17 s (75 k-points, spin-polarised) on 4 vCPUs, summing to 75 s.", "r²SCAN relaxation (8 atoms, 245 k-points, 5 steps): 10 s on 4 vCPUs (AMD EPYC 9R45).", "r²SCAN single point with band energies, 2 runs (8 atoms, 400 k-points): 16 s (bands at 14 k-points) and 31 s (bands at 153 k-points) on 4 vCPUs (AMD EPYC).", "r²SCAN single point with band energies (8 atoms, 400 k-points, bands at 463 k-points): 16 s on 16 vCPUs (AMD EPYC).", "The learned potential PET-MAD, first guess at the structure, which DFT may not use (8 atoms): 11 s on 4 vCPUs (Intel Xeon).", "r²SCAN single point, 7 runs (8 atoms): from 11 s (200 k-points, light settings) to 23 s (600 k-points) on 4 vCPUs (AMD EPYC), summing to 2.0 min.", "r²SCAN single point, 3 runs: from 24 s (8 atoms, 720 k-points) to 3.9 min (96 atoms, 60 k-points) on 16 vCPUs (AMD EPYC), summing to 5.0 min.", "r²SCAN relaxation (8 atoms, 245 k-points, 4 steps): 25 s on 4 vCPUs (AMD EPYC).", "r²SCAN relaxation (96 atoms, 2×2×2 k-mesh, 4 steps): 2.2 min on 16 vCPUs (AMD EPYC).", "r²SCAN single point with band energies, 5 runs (8 atoms): from 7 s (12 k-points, bands at 3 k-points) to 33 s (245 k-points, bands at 114 k-points) on 4 vCPUs (AMD EPYC), summing to 77 s.", "r²SCAN single point with band energies, 2 runs: 24 s (8 atoms, 245 k-points, bands at 392 k-points) and 46 s (96 atoms, 1 k-point, bands at 4 k-points) on 16 vCPUs (AMD EPYC).", "The learned potential PET-MAD, relaxations of the shaken end members, with the choice of their supercell (96 atoms): 56 s on 4 vCPUs (Intel Xeon).", "HSE06 single point with band energies, 4 runs (8 atoms, bands at 3 k-points): from 16 s (12 k-points) to 37 s (5×5×5 k-mesh) on 16 vCPUs (AMD EPYC), summing to 95 s.", "icet and the learned potential PET-MAD, search for a special quasirandom structure, and its relaxation to start DFT from (96 atoms): 53 s on 4 vCPUs (AMD EPYC).", "r²SCAN+SOC single point with band energies, 2 runs (8 atoms, 12 k-points, bands at 3 k-points): 16 to 28 s each on 4 vCPUs (AMD EPYC).", "r²SCAN+SOC single point with band energies (96 atoms, 1 k-point, bands at 2 k-points): 2.2 min on 16 vCPUs (AMD EPYC).", "HSE06 single point with unfolded bands (96 atoms, 1 k-point, bands at 3 k-points): 32 min on 32 vCPUs (AMD EPYC).", "Together these used 21 vCPU-hours.", "Its runs, timed or not, include those on its pure end members."]}}